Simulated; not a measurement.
{"property": "formation energy and charge levels of a defect in a 2D semiconductor or insulator", "host": "monolayer WSe₂ (2H)", "formula": "WSe2", "defect": "Cr on a site of W", "symbol": "Cr_W", "series": ["Atoms on a site of W, in monolayer WSe₂, with what is put in changing", "Monolayers with Cr on the site of a cation, with the host changing", "Cr_W in monolayer WSe₂, with the biaxial strain changing"], "method": "Plane-wave PAW DFT in our DFT code, on a free-standing monolayer that repeats only in its plane, with no symmetry and no vibrations. r²SCAN+rVV10 made 71 rough relaxations in a cell of 48 sites at one k-point, from different sites, remade bonds, random moves and net spins, and from the lowest neutral shapes among 120 relaxations in the learned potential PET-MAD and in another. r²SCAN+rVV10 relaxed the lowest few at each charge in the main cell of 108 sites at Γ, and HSE06, which has no dispersion here, relaxed the lowest few of those, and each charge's shape at the next. r²SCAN+rVV10 also tried HSE06's lowest. rev-vdW-DF2 relaxed only r²SCAN+rVV10's lowest, or failing that HSE06's. Each of these three functionals has its own lattice, which is held. Forces were brought under 0.025 eV/Å. The charges from −2 to +2 were tried. The screened hybrid is a single point on HSE06's structure. It is r²SCAN with a share of exact exchange that follows the sheet's calculated screening, from 6% at short range to 100% at long range. Spin–orbit coupling is only in the values that name it, which are single points with any moment along the normal. Each listed charge's lowest state in the main cell was tested by our DFT code's search for lower electronic states. A charged cell is corrected to a lone defect by our own form of the dielectric-slab correction (after Komsa and others, Phys. Rev. X 4, 031044), with r²SCAN+rVV10's static polarisabilities and the far atoms' potentials. The large cell has 243 sites.", "lab_check_and_known_error": "This kind missed its lab check for levels, sites and ionisation energies, and passed it for the type of doping. The levels were measured by tunnelling in Mo and W dichalcogenides on substrates, while these sheets are free, and are themselves uncertain by 0.1 to 0.35 eV. With spin–orbit shifts added, HSE06's one-electron levels missed 21 measured depths by 0.30 eV on average (14% of the gap, against a mark of 10%), mostly by being shallower, and ordered 87% of clearly different pairs rightly. Its charge transition levels missed 12 by 0.29 eV (15%), the screened hybrid's by 0.27 (14%), and both ordered only 55% rightly. HSE06 had the measured type of doping in 24 of 26 cases, and the site, shape or spin in 10 of 14, some of them measured on thicker crystals, and two hosts' ionisation energies missed by 3% on average. Before doubtful measurements were set aside those were 25 of 29, 10 of 15 and, for three hosts, 6%. No formation energy was checked against a measurement. In r²SCAN+rVV10, and mostly in Mo and W dichalcogenides, a cell about twice as large moved formation energies and levels by 0.02 eV on average (under 1% of the mean energy or gap), though a shallow carrier's can move by 0.2. In that functional VASP repeated 49 formation energies to 0.02 eV on average (0.7% of their mean size), and 99 levels to under 0.01 eV (0.3% of the gap). In 59 cases from across this kind, a search with three times the starts found an HSE06 state that was over 0.1 eV lower (4% of a typical gap) at 10 of 195 charges, by up to 0.85 eV, though at none in a Mo or W dichalcogenide.", "definitions": "A defect counts as named while its guests stay near their sites and no other atom leaves its own by most of a bond. Other defects of the same atoms, such as swaps, weren't searched in full. Charge transition levels are thermodynamic, between the lowest shapes and spins found at each charge, and include the weakly screened energy of charging a sheet in vacuum. Of the band gaps, only the screened hybrid's and G₀W₀'s have that energy too, so a level just beyond another method's edge (a negative depth) can be inside a free sheet's gap. The screened hybrid's depths can be a few tenths of an eV too large, as its gap is mostly wider than G₀W₀'s and lacks spin–orbit coupling. A substrate or a dielectric would narrow the gap, and make donors and acceptors shallower. A carrier spreads over the cell if its mean weight on the outer half of the atoms is over 60% of that on all. A charge that is only such a carrier isn't counted, and a method that doesn't hold a charge has no value for its levels. A defect that is positive at mid-gap acts as a donor, and one that is negative as an acceptor, while a neutral one may still be a deep trap. There two charges are given where a level lies within 0.1 eV, and a neutral defect's spread carrier counts as given up. The screening length is 2π times the in-plane polarisability. One-electron levels are Kohn–Sham eigenvalues above that method's valence band, aligned by the far atoms with no charge correction. They're among the ten bands on either side of the last filled one, less those that spread over the cell. Without spin or spin–orbit coupling each holds two electrons. HSE06's solid reservoirs have r²SCAN+rVV10's cells, which are scaled to its own minimum unless they hold layers, chains or molecules. In a limit that is rich in one of the host's elements, the monolayer sets the other's, and no further compound is considered. A method in which the monolayer is unstable against its elements has no such limits. Heights count from the bent sheet, and nearest atoms are in Å from the defect's middle, with z along the normal. Moments are Hirshfeld's. A small v is a vacancy.", "notes": ["The functionals differ over magnetic metals, and HSE06 suits them least, so formation energies from metallic Cr are less sure, though the levels don't rest on that. In HSE06, r²SCAN+rVV10 and rev-vdW-DF2 that metal has 3.2, 2.4 and 0.7 μB, and a cohesion of 2.8, 3.7 and 4.3 eV an atom.", "Cr_W(+1) has opposed moments in HSE06, which favours them, so it may be a broken-symmetry stand-in for the true spin state.", "Cr_W(0) has opposed moments in HSE06, which favours them, so it may be a broken-symmetry stand-in for the true spin state. Its largest moment is 2.4 μB there, and 1.5 in r²SCAN+rVV10.", "Cr_W(0) ended with other moments in rev-vdW-DF2 than it started with.", "Cr_W(-1) has opposed moments in HSE06, which favours them, so it may be a broken-symmetry stand-in for the true spin state. Its largest moment is 2.4 μB there, and 1.8 in r²SCAN+rVV10.", "Cr_W(-1) ended with other moments in rev-vdW-DF2 than it started with.", "At the charge +2, HSE06 didn't hold a further hole at the defect.", "In the screened hybrid the charge +1 is stable over less than 0.15 eV, which is within the method's error."], "host_values": {"lattice_constants_Å": {"HSE06": [3.287], "r²SCAN+rVV10": [3.299], "rev-vdW-DF2": [3.304]}, "bonds_in_HSE06_Å": {"W–Se": [2.52]}, "band_gap_eV": {"HSE06": 2.08, "screened hybrid": 2.58, "r²SCAN+rVV10": 1.7, "rev-vdW-DF2": 1.6, "r²SCAN+rVV10 with spin–orbit coupling": 1.41, "G₀W₀ from r²SCAN, on HSE06's structure": 2.35}, "valence_band_from_the_vacuum_eV": {"HSE06": -5.47, "screened hybrid": -5.77, "r²SCAN+rVV10": -5.34, "rev-vdW-DF2": -5.31, "r²SCAN+rVV10 with spin–orbit coupling": -5.09}, "static_screening_length_in_r²SCAN+rVV10_Å": 44.1, "formation_energy_eV_per_formula_unit": {"HSE06": -1.94, "r²SCAN+rVV10": -1.62, "rev-vdW-DF2": -1.48}}, "formation_energy_when_neutral_eV": {"from bcc Cr and bcc W": {"HSE06": 1.17, "r²SCAN+rVV10": 0.6, "rev-vdW-DF2": 0.35, "r²SCAN+rVV10 in the large cell": 0.6}, "on the two limits": "They are lower bounds, since a guest's own compounds with the host's elements may form first, which can raise them by several eV.", "W-rich, with Cr from bcc Cr": {"HSE06": 1.17, "r²SCAN+rVV10": 0.6, "rev-vdW-DF2": 0.35}, "Se-rich, with Cr from bcc Cr": {"HSE06": -0.77, "r²SCAN+rVV10": -1.02, "rev-vdW-DF2": -1.13}}, "charge_with_the_Fermi_level_at_mid_gap": {"HSE06": "0", "screened hybrid": "0", "r²SCAN+rVV10": "0", "rev-vdW-DF2": "0"}, "charges_stable_within_the_gap": {"HSE06": [0, -1], "screened hybrid": [1, 0, -1]}, "charge_transition_levels": [{"transition": "(+1/0)", "from_the_vacuum_eV": {"HSE06": -5.65, "screened hybrid": -5.68}, "above_the_valence_band_eV": {"HSE06": -0.18, "screened hybrid": 0.09}, "below_the_conduction_band_eV": {"HSE06": 2.25, "screened hybrid": 2.49}}, {"transition": "(0/-1)", "from_the_vacuum_eV": {"HSE06": -3.97, "screened hybrid": -3.95, "r²SCAN+rVV10": -3.93, "rev-vdW-DF2": -3.74, "r²SCAN+rVV10 with spin–orbit coupling": -3.92, "r²SCAN+rVV10 in the large cell": -3.92}, "above_the_valence_band_eV": {"HSE06": 1.5, "screened hybrid": 1.82, "r²SCAN+rVV10": 1.42, "rev-vdW-DF2": 1.57, "r²SCAN+rVV10 with spin–orbit coupling": 1.17, "r²SCAN+rVV10 in the large cell": 1.42}, "below_the_conduction_band_eV": {"HSE06": 0.57, "screened hybrid": 0.76, "r²SCAN+rVV10": 0.28, "rev-vdW-DF2": 0.03, "r²SCAN+rVV10 with spin–orbit coupling": 0.24, "r²SCAN+rVV10 in the large cell": 0.28}}, {"transition": "(-1/-2)", "from_the_vacuum_eV": {"HSE06": -3.04, "screened hybrid": -3.0, "r²SCAN+rVV10": -2.99, "rev-vdW-DF2": -2.86, "r²SCAN+rVV10 with spin–orbit coupling": -2.99, "r²SCAN+rVV10 in the large cell": -3.0}, "above_the_valence_band_eV": {"HSE06": 2.44, "screened hybrid": 2.76, "r²SCAN+rVV10": 2.36, "rev-vdW-DF2": 2.46, "r²SCAN+rVV10 with spin–orbit coupling": 2.1, "r²SCAN+rVV10 in the large cell": 2.34}, "below_the_conduction_band_eV": {"HSE06": -0.36, "screened hybrid": -0.19, "r²SCAN+rVV10": -0.66, "rev-vdW-DF2": -0.86, "r²SCAN+rVV10 with spin–orbit coupling": -0.69, "r²SCAN+rVV10 in the large cell": -0.64}}], "agreement_of_the_methods": "HSE06, r²SCAN+rVV10 and rev-vdW-DF2 agree on the sign of the formation energy from the elements, and span 0.82 eV, or 70% of the largest. HSE06, screened hybrid, r²SCAN+rVV10 and rev-vdW-DF2 agree on its charge at mid-gap. From the vacuum, the 2 functionals' (+1/0) levels span 0.03 eV, or 1% of HSE06's gap. From the vacuum, the 4 functionals' (0/-1) levels span 0.23 eV, or 11% of HSE06's gap. From the vacuum, the 4 functionals' (-1/-2) levels span 0.18 eV, or 9% of HSE06's gap.", "states": [{"charge": 1, "method": "HSE06", "net_spin_μB": 1, "structure": "One Cr lies on a site of W, with 6 Se at 2.46 (×2) and 2.50 (×4) Å and 6 W at 3.28 (×2), 3.33 (×2) and 3.38 (×2) Å.", "largest_moments_μB": ["Cr 2.47", "W -0.24", "W -0.24", "W -0.23", "W -0.23", "Se -0.11", "Se -0.11"], "Bader_charges_e": ["Cr +1.07"], "one_electron_levels_in_the_gap_eV": {"HSE06": ["1.11: up, empty, 53% on W, 35% on Se, 13% on Cr", "1.36: up, empty, 51% on W, 34% on Se, 15% on Cr", "1.41: up, empty, 55% on W, 33% on Se, 12% on Cr", "0.36: down, empty, 61% on W, 32% on Se, 7% on Cr"]}, "charge_correction_eV": 0.71, "nearest_atoms": ["Cr 0.00 0.00 0.00", "Se 1.59 -0.92 1.64", "Se 1.59 -0.92 -1.64", "Se -0.03 1.91 1.61", "Se -0.02 1.91 -1.61", "Se -1.67 -0.93 1.61", "Se -1.67 -0.93 -1.61", "W 1.62 -2.85 0.00", "W 3.28 0.02 0.00", "W 1.64 2.90 0.00", "W -1.69 -2.87 0.00", "W -1.67 2.94 0.00", "W -3.38 -0.03 0.00"]}, {"charge": 0, "method": "HSE06", "net_spin_μB": 0, "structure": "One Cr lies on a site of W, with 6 Se at 2.48 Å and 6 W at 3.32 Å.", "largest_moments_μB": ["Cr 2.35", "W -0.24", "W -0.24", "W -0.24", "W -0.24", "W -0.24", "W -0.24"], "Bader_charges_e": ["Cr +1.07"], "one_electron_levels_in_the_gap_eV": {"HSE06": ["1.48: up, empty, 60% on W, 30% on Se, 10% on Cr", "1.55 (×2): up, empty, 47% on W, 37% on Se, 16% on Cr"], "r²SCAN+rVV10 with spin–orbit coupling": ["0.90: empty", "1.02: empty", "1.08: empty"]}, "nearest_atoms": ["Cr 0.00 0.00 0.00", "Se -1.62 -0.94 1.62", "Se -1.62 -0.94 -1.62", "Se 0.00 1.87 1.62", "Se 0.00 1.87 -1.62", "Se 1.62 -0.94 1.62", "Se 1.62 -0.94 -1.62", "W 3.32 -0.01 0.00", "W 1.65 2.88 0.00", "W -1.66 2.88 0.00", "W 1.66 -2.87 0.00", "W -3.32 0.00 0.00", "W -1.66 -2.87 0.00"], "next_states_found": [{"higher_by_eV": {"HSE06": 0.53}, "net_spin_μB": 2, "structure": "One Cr lies 0.18 Å sideways from a site of W, with 6 Se at 2.43 (×2) and 2.51 (×4) Å and 6 W at 3.17 (×2), 3.32 (×2) and 3.54 (×2) Å."}]}, {"charge": -1, "method": "HSE06", "net_spin_μB": 1, "structure": "One Cr lies 0.15 Å sideways from a site of W, with 6 Se at 2.44 (×2) and 2.49 (×4) Å and 6 W at 3.21 (×2), 3.30 (×2) and 3.48 (×2) Å.", "largest_moments_μB": ["Cr 2.38", "W -0.22", "W -0.22", "W -0.20", "W -0.20", "Se -0.09", "Se -0.09"], "Bader_charges_e": ["Cr +1.10"], "one_electron_levels_in_the_gap_eV": {"HSE06": ["0.81: up, filled, 56% on W, 35% on Se, 9% on Cr", "1.66: up, empty, 55% on W, 32% on Se, 13% on Cr", "1.89: up, empty, 43% on W, 39% on Se, 19% on Cr", "0.04: down, filled, 60% on W, 32% on Se, 8% on Cr", "0.16: down, filled, 65% on W, 30% on Se, 5% on Cr", "0.38: down, filled, 62% on W, 32% on Se, 6% on Cr"], "r²SCAN+rVV10 with spin–orbit coupling": ["0.22: filled", "0.70: filled", "1.13: empty", "1.37: empty"]}, "charge_correction_eV": 0.75, "nearest_atoms": ["Cr 0.00 0.00 0.00", "Se 1.57 -1.09 1.59", "Se -1.57 -1.09 1.59", "Se 1.57 -1.09 -1.59", "Se -1.57 -1.09 -1.59", "Se 0.00 1.80 1.65", "Se 0.00 1.80 -1.65", "W 1.64 2.76 0.00", "W -1.64 2.76 0.00", "W 3.30 -0.16 0.00", "W -3.30 -0.16 0.00", "W 1.62 -3.08 0.00", "W -1.62 -3.08 0.00"], "next_states_found": [{"higher_by_eV": {"HSE06": 0.63}, "net_spin_μB": 3, "structure": "One Cr lies 0.16 Å sideways from a site of W, with 6 Se at 2.44 (×2), 2.49 (×2) and 2.53 (×2) Å and 6 W at 3.16, 3.22, 3.32, 3.46 (×2) and 3.53 Å."}]}, {"charge": -2, "method": "HSE06", "net_spin_μB": 2, "structure": "One Cr lies 0.15 Å sideways from a site of W, with 6 Se at 2.46 (×4) and 2.50 (×2) Å and 6 W at 3.20 (×2), 3.37 (×2) and 3.47 (×2) Å.", "largest_moments_μB": ["Cr 2.48", "W -0.14", "W -0.14", "W 0.11", "W 0.11", "Se -0.07", "Se -0.07"], "Bader_charges_e": ["Cr +1.14"], "one_electron_levels_in_the_gap_eV": {"HSE06": ["1.03: up, filled, 49% on W, 38% on Se, 13% on Cr", "1.08: up, filled, 59% on W, 31% on Se, 10% on Cr", "2.06: up, empty, 43% on W, 38% on Se, 19% on Cr", "0.26: down, filled, 58% on W, 32% on Se, 9% on Cr", "0.49 (×2): down, filled, 61% on W, 33% on Se, 6% on Cr"], "r²SCAN+rVV10 with spin–orbit coupling": ["0.23: filled", "0.34: filled", "0.92: filled", "0.97: filled"]}, "charge_correction_eV": 3.02, "nearest_atoms": ["Cr 0.00 0.00 0.00", "Se -1.69 -0.97 1.57", "Se -1.69 -0.97 -1.57", "Se -0.15 1.84 1.63", "Se 1.52 -1.05 1.63", "Se -0.15 1.84 -1.63", "Se 1.52 -1.05 -1.63", "W 1.50 2.82 0.00", "W 3.20 -0.11 0.00", "W -3.47 -0.04 0.00", "W -1.77 -2.99 0.00", "W -1.84 2.83 0.00", "W 1.53 -3.01 0.00"], "next_states_found": [{"higher_by_eV": {"HSE06": 0.63}, "net_spin_μB": 4, "structure": "One Cr lies 0.14 Å sideways from a site of W, with 6 Se at 2.45 (×2) and 2.52 (×4) Å and 6 W at 3.22 (×2), 3.36 (×2) and 3.56 (×2) Å."}]}], "run_times": ["r²SCAN+rVV10 single point in our DFT code (48 atoms): 18 s on 4 vCPUs (AMD EPYC).", "r²SCAN+rVV10 rough relaxations of the search, up to eight in turn, in our DFT code, 19 runs (48 atoms): 33 to 960 s each on 4 vCPUs (AMD EPYC, Intel Xeon).", "relaxations with a learned potential, and not DFT (48 atoms): 7 s on one shared H100.", "relaxations with the learned potential PET-MAD, and not DFT (48 atoms): 107 s on 16 vCPUs (AMD EPYC).", "r²SCAN+rVV10 single point in our DFT code, 5 runs (108 atoms): 36 to 85 s each on 16 vCPUs (AMD EPYC).", "r²SCAN+rVV10 relaxation in our DFT code, 10 runs (108 atoms): 91 to 212 s each on 16 vCPUs (AMD EPYC).", "HSE06 single point in our DFT code (108 atoms): 14 s on one H200.", "HSE06 relaxation in our DFT code, 10 runs (108 atoms): 17 to 31 s each on one H200.", "HSE06 relaxation in our DFT code (108 atoms): 674 s on 16 vCPUs (Intel Xeon).", "HSE06 relaxation in our DFT code (108 atoms): 36 s on one H100.", "HSE06 search for a lower electronic state in our DFT code, 3 runs (108 atoms): 44 to 65 s each on one H200.", "screened hybrid single point in our DFT code (108 atoms): 24 s on one H100.", "screened hybrid single point with a search for a lower electronic state in our DFT code, 2 runs (108 atoms): 104 to 117 s each on one H100.", "rev-vdW-DF2 single point in our DFT code (108 atoms): 27 s on 16 vCPUs (AMD EPYC).", "rev-vdW-DF2 relaxation with a search for a lower electronic state in our DFT code, 4 runs (108 atoms): 149 to 187 s each on 16 vCPUs (AMD EPYC).", "r²SCAN+rVV10 search for a lower electronic state in our DFT code, 3 runs (108 atoms): 233 to 306 s each on 16 vCPUs (AMD EPYC).", "screened hybrid single point with a search for a lower electronic state in our DFT code, 2 runs (108 atoms): 102 to 113 s each on one H200.", "r²SCAN+rVV10 spin–orbit single point in our DFT code (108 atoms): 14 s on one H100.", "r²SCAN+rVV10 spin–orbit single point with a search for a lower electronic state in our DFT code, 3 runs (108 atoms): 38 to 57 s each on one H200.", "r²SCAN+rVV10 single point in our DFT code (243 atoms): 13 s on one H200.", "r²SCAN+rVV10 relaxation in our DFT code, 3 runs (243 atoms): 24 to 31 s each on one H200.", "HSE06 search for a lower electronic state in our DFT code (108 atoms): 51 s on one H100."]}